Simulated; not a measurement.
{"formula": "Rb2CuCl4", "space_group": "Cmce", "property": "relaxed structure and ground state", "method": {"name": "vdW-DF2", "program": "VASP 6.6.1", "in_general": "The crystal is relaxed with density functional theory in VASP, a plane-wave PAW code, using vdW-DF2, a nonlocal van der Waals functional, with spin. DFT starts from a learned potential's guess (PET-MAD or PET-OMat) where that lies near the starting structure, and from the starting structure too where the guess goes far. A few collinear magnetic orders are tried wherever a moment survives, and the relaxation keeps the starting symmetry unless such an order lowers it. All this is at 0 K, for perfectly ordered crystals, without zero-point energy, spin–orbit coupling or a Hubbard U. VASP gives the energies, forces and stresses, and our own optimiser moves the atoms and the cell, with the stress corrected for the finite cutoff."}, "values": {"volume_Å3_per_atom": 30.43, "density_g_per_cm3": 2.93, "formation_energy_eV_per_atom": -1.635, "band_gap_eV": 0.22, "least_direct_gap_eV": 0.81, "magnetic_order": "ferromagnetic", "net_spin_moment_μB_per_formula_unit": 1.0, "largest_atomic_spin_moment_μB": 0.51}, "structure": {"cell": {"a": 16.017, "b": 7.294, "c": 7.292}, "sites": [["Rb", "8d", 0.3607, 0, 0], ["Cu", "4a", 0, 0, 0], ["Cl", "8d", 0.1549, 0, 0], ["Cl", "8f", 0, 0.2253, 0.2254]], "relaxed_in": "vdW-DF2", "starting_structure": "a measured one from the Crystallography Open Database", "before_relaxation": {"space_group": "Cmce", "cell": {"a": 15.534, "b": 7.197, "c": 7.187}, "sites": [["Rb", "8d", 0.3584, 0, 0], ["Cu", "4a", 0, 0, 0], ["Cl", "8d", 0.1496, 0, 0], ["Cl", "8f", 0, 0.234, 0.232]]}}, "measured": ["Measured at an unlisted temperature: a = 15.534 Å, b = 7.197 Å and c = 7.187 Å (Witteveen et al., Materials Research Bulletin 9, 345, 1974; COD 1528214). The relaxed volume is 6.0% larger. In the measured cell, the relaxed fractional coordinates put every atom within 0.09 Å of its measured place."], "notes_on_the_results": {"notes": ["Relaxed Rb₂CuCl₄: space group Cmce, 14 atoms in the primitive cell, 30.43 Å³ per atom, 2.93 g/cm³", "Neighbours: Rb has 9 Cl at 3.30 to 3.66 Å. Cu has 6 Cl (2 at 2.32, 2 at 2.48 and 2 at 2.83 Å) [CuCl₆ octahedron, uneven bonds]. Cl1 has 1 Cu at 2.48 Å and 5 Rb (1 at 3.30, 2 at 3.65 and 2 at 3.66 Å). Cl2 has 2 Cu at 2.32 and 2.83 Å (180° apart) and 4 Rb at 3.42 Å.", "Formation energy: −1.635 eV per atom, from bcc Rb (space group Im-3m), fcc Cu (space group Fm-3m) and Cl₂ molecules.", "Magnetism: undecided, since the lowest states are too close to rank with confidence. One has opposed spins and no net moment, and the results here are for another, which is ferromagnetic, with a net moment of 1.00 μB per formula unit (μ₀M = 0.055 T). The pairs that Cl bridges at over 140° are Cu–Cl–Cu at 5.16 Å (180°). The moments within atomic spheres, whose radii are about 0.4 of each atom's shortest bond and so grow with it, are Cu 0.51, Cl1 0.11, Cl2 0.09 μB.", "No state is clearly lower than this one, of those found from nine collinear starts. On the structure relaxed from parallel spins, rougher runs with fewer k-points give the states these energies in meV per Cu, by the share of Cu–Cu pairs that are opposed: parallel, 0; none at 5.16 Å, none at 7.29 Å and all at 8.80 Å, 0.0; half at 5.16 Å, half at 7.29 Å and half at 8.80 Å, +1.0; half at 5.16 Å, half at 7.29 Å and all at 8.80 Å, +1.3; all at 5.16 Å, none at 7.29 Å and all at 8.80 Å, +12.1. With the full k-points, and relaxed only where that promised a gain, the best other state lies 0.6 meV per Cu lower. That is within these runs' error, and here parallel spins are shown. In the rougher runs, an opposed order at +1.0 meV per Cu has a gap in vdW-DF2 that is 0.24 eV wider than parallel spins'. The list leaves out further states, from +7.0 up.", "Band gap (vdW-DF2): 0.22 eV, from the top of the valence bands at the zone-boundary point k = (1, 0, 0) in the majority spin to the bottom of the conduction bands at a point near k = (0.06, 0.59, 0) in the other. The least direct gap within one spin is 0.81 eV, at a point near k = (0.06, 0.59, 0). Here k is in the reciprocal axes of the conventional cell."]}, "run_times": {"this_calculation": ["VASP, vdW-DF2 single point, 10 runs (14 atoms): from 49 s (3×3×3 k-mesh, light settings) to 16 min (36 k-points, spin-polarised, light settings) on 16 vCPUs, summing to 40 min.", "VASP, vdW-DF2 single point, 8 runs (spin-polarised): from 2.0 min (28 atoms, 12 k-points, light settings) to 24 min (28 atoms, 24 k-points) on 32 vCPUs (AMD EPYC), summing to 78 min.", "The learned potential PET-OMat, finite-difference Hessian to precondition DFT's relaxation (14 atoms): 10 s on 4 vCPUs (AMD EPYC).", "VASP, vdW-DF2 relaxation (14 atoms, 75 k-points, spin-polarised, 10 steps): 52 min on 16 vCPUs (Intel Xeon).", "VASP, vdW-DF2 single point with band energies (14 atoms, 48 k-points, bands at 103 k-points, spin-polarised): 7.9 min on 16 vCPUs (AMD EPYC).", "Together these used 68 vCPU-hours."]}}